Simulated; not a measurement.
{"formula": "Rb2GeBr2Cl4", "space_group": "I4/mmm", "property": "band gap", "method": {"name": "HSE06, without phonons or spin–orbit coupling, but for the values that name the coupling", "program": "dft", "known_error": "In our tests on 31 oxides and halides of Zn, Cd, Ga, In, Ge, Sn or Sb, HSE06's gap was nearly always narrower than the measured one, by 0.55 eV on average."}, "notes": ["The change that spin–orbit coupling makes to the gap is from HSE06 made self-consistent with it."], "structure": {"cell": {"a": 7.117, "c": 9.954}, "sites": [["Rb", "4d", 0, 0.5, 0.25], ["Ge", "2a", 0, 0, 0], ["Br", "4e", 0, 0, 0.2485], ["Cl", "8h", 0.23, 0.23, 0]], "relaxed_in": "r²SCAN+rVV10", "starting_structure": "a calculated one from the Alexandria database"}, "values": {"band_gap_eV": 2.49, "gap_type": "direct", "valence_top_at": "Γ", "conduction_bottom_at": "Γ", "least_direct_gap_eV": 2.49, "band_gap_with_spin_orbit_eV": 2.38, "least_direct_gap_with_spin_orbit_eV": 2.38}, "ground_state": {"method": "r²SCAN+rVV10", "program": "dft", "energy_above_hull_meV_per_atom": 6, "band_gap_eV": 1.66, "magnetic_order": "none"}, "run_times": {"this_property": ["HSE06 single point with band energies, 2 runs (9 atoms, bands at 4 k-points): 10 s (3×3×3 k-mesh) and 18 s (75 k-points) on 16 vCPUs (Intel Xeon).", "r²SCAN+SOC single point with band energies (9 atoms, 3×3×3 k-mesh, with a search for the band edges over many further k-points): 11 s on 16 vCPUs (Intel Xeon).", "HSE06+SOC single point (9 atoms, 3×3×3 k-mesh): 59 s on 16 vCPUs (Intel Xeon).", "r²SCAN single point, 2 runs (9 atoms): 7 s (144 k-points) and 8 s (75 k-points) on 4 vCPUs (Intel Xeon).", "r²SCAN single point with band energies, 2 runs (9 atoms, 75 k-points): 9 s (bands at 10 k-points) and 16 s (bands at 37 k-points) on 4 vCPUs (Intel Xeon).", "Together these used 29 vCPU-minutes."]}}